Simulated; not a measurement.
{"formula": "In3Sb", "space_group": "Pmmm", "property": "Bader charges", "method": {"name": "r²SCAN+rVV10, with Bader's analysis of the density", "program": "our DFT code", "known_error": "In our tests on over 100 crystals, our DFT code's and VASP's mean charges of an element differed by 0.01 e in the median, and by about 0.3 e at most, in perchlorates, where our DFT code's match a calculation with all the electrons."}, "notes": ["Sites are numbered by element in the order of the structure's list, and are given only where an element's atoms differ by 0.05 e or more.", "A Bader charge is not an oxidation state: in a salt it's usually smaller, and in an alloy it also counts how the atoms share the space.", "Our own script averages the atoms' charges, and gives any maximum of the density on a bond between two like atoms of a non-metal or metalloid to those atoms.", "Electrons between the atoms, as in an electride, count as an atom's unless the density has a maximum there.", "The values leave out spin–orbit coupling."], "caution": "The crystal's structure or ground state is in some doubt; see the notes after the results.", "values": {"mean_charges_e": {"In": 0.15, "Sb": -0.45}, "charges_of_unlike_sites_e": {"In1": 0.07, "In2": 0.19}, "mean_basin_volumes_Å3": {"In": 25.4, "Sb": 30.2}}, "structure": {"cell": {"a": 3.371, "b": 4.001, "c": 7.891}, "sites": [["In", "1a", 0, 0, 0], ["In", "2t", 0.5, 0.5, 0.2561], ["Sb", "1c", 0, 0, 0.5]], "relaxed_in": "r²SCAN+rVV10", "starting_structure": "a calculated one from the Alexandria database"}, "ground_state": {"method": "r²SCAN+rVV10", "program": "our DFT code", "energy_above_hull_meV_per_atom": 145, "magnetic_order": "none"}, "notes_on_the_results": {"notes": ["The remaining notes are on the crystal's structure and ground state.", "The crystal's relaxation moved far from the starting structure."]}, "run_times": {"this_property": ["Our DFT code, r²SCAN+rVV10 single point with Bader charges (4 atoms, 1,960 k-points): 7 s on 16 vCPUs (AMD EPYC)."]}}